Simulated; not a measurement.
{"formula": "La2IrIn8", "space_group": "P4/mmm", "property": "surface energy and work function", "of": {"face": "(1 1 3)", "termination": "2 In, with LaIn at 0.16 Å beneath it as cut"}, "method": {"name": "r²SCAN on a slab", "program": "dft", "known_error": "In our r²SCAN tests, work functions were 0.2 eV too low on average and up to 0.7 (37 faces of 16 crystals), and five elements' mean surface energies within 21% of measurement; compounds' are untested."}, "notes": ["The surface stress is rough: in our test on one face of a metal, it went from 0.8 to 1.9 N/m with the mesh and the thickness.", "The cut breaks 15.0 In–In (2.93 to 3.38 Å), 11.2 La–In (3.31 to 3.39 Å) and 3.7 Ir–In (2.78 Å) bonds per nm², for the two new faces together.", "The slab is bare and stoichiometric. A learned potential (PET-OMat) chose its cut and starting positions, from which r²SCAN relaxed it. A reconstruction may have been missed, and no other thickness was tried.", "The values leave out spin–orbit coupling."], "values": {"surface_energy_J_per_m2": 0.85, "work_function_eV": 3.76, "tensile_surface_stress_averaged_over_directions_N_per_m": 0.9, "outer_atoms_move_out_from_slab_middle_A": {"In": -0.01}}, "structure": {"cell": {"a": 4.728, "c": 12.422}, "sites": [["La", "2g", 0, 0, 0.3045], ["Ir", "1a", 0, 0, 0], ["In", "2e", 0, 0.5, 0.5], ["In", "2h", 0.5, 0.5, 0.3053], ["In", "4i", 0, 0.5, 0.1181]], "relaxed_in": "r²SCAN", "starting_structure": "a measured one from the Crystallography Open Database", "slab": {"atoms": 44, "thickness_A": 10.4, "surface_cell": {"a": 6.69, "b": 16.31, "gamma": 78.2}}}, "ground_state": {"method": "r²SCAN", "program": "dft", "energy_above_hull_meV_per_atom": 2, "magnetic_order": "none"}, "run_times": {"this_property": ["The learned potential PET-OMat, first guess at the structure, which DFT may not use (11 atoms): 11 s on 4 vCPUs (AMD EPYC).", "The learned potential PET-OMat, screening and relaxations of candidate slabs, 3 runs (at most 112 atoms): from 31 s (1 face) to 3.5 min (13 faces) on 16 vCPUs, summing to 4.5 min.", "r²SCAN relaxation in a fixed cell, 3 runs (cell with vacuum): from 9 s (11 atoms, 64 k-points, 5 steps) to 2.3 min (44 atoms, 18 k-points, 6 steps) on 16 vCPUs (AMD EPYC), summing to 3.3 min.", "r²SCAN single point, 5 runs: from 16 s (11 atoms, 864 k-points) to 94 s (11 atoms, 900 k-points) on 16 vCPUs (AMD EPYC), summing to 4.3 min.", "r²SCAN single point (11 atoms, 144 k-points, cell with vacuum): 27 s on 4 vCPUs (AMD EPYC).", "Together these used 3.3 vCPU-hours.", "These runs were for 3 cuts of its faces together."]}}